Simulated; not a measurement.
{"formula": "Rh(SO4)F", "space_group": "P-1", "property": "Seebeck coefficient against doping and temperature", "of": {"carriers": "electrons"}, "method": {"name": "Boltzmann equation at a constant relaxation time, on r²SCAN's bands with spin–orbit coupling", "program": "The DFT code and BoltzTraP2 26.3.1", "known_error": "In our only tests with gaps over 1 eV in r²SCAN, on three oxides and TiCoSb, whose gaps reach 2.2 eV, it fell short of all 14 measured coefficients, typically by a third."}, "notes": ["BoltzTraP2 interpolated the bands from 406 k-points that symmetry leaves distinct, and misses further points near the edges by about 1 meV.", "Each mass is that of one parabolic band with as many electrons and the same conductivity or Seebeck coefficient.", "While one sign of carrier conducts, the coefficient depends on how the relaxation time changes with energy, and not on its length. The second set of values has scattering in proportion to the density of states, which in doped crystals missed measurements by more, nearly always falling short, and sometimes had the wrong sign.", "Doping only moves the Fermi level in the static crystal's bands, which is crude at 10²¹ per cm³. Phonon drag and polarons are left out, and whether the crystal can be so doped or so heated isn't calculated.", "The remaining notes are on the crystal's structure and ground state.", "In our tests on compounds of Rh, Ir, Pd, Pt or Au with oxygen or a halogen, the gap in r²SCAN was typically 30 to 50% narrower than HSE06's, which may itself be too wide."], "caution": "Some of these results are doubtful; see the notes after them.", "structure": {"cell": {"a": 5.039, "b": 5.185, "c": 7.211, "alpha": 68.28, "beta": 69.28, "gamma": 84.33}, "sites": [["Rh", "1a", 0, 0, 0], ["Rh", "1f", 0.5, 0, 0.5], ["S", "2i", 0.0646, 0.3628, 0.2646], ["O", "2i", 0.164, 0.6575, 0.1651], ["O", "2i", 0.1729, 0.2364, 0.4436], ["O", "2i", 0.1791, 0.2238, 0.1077], ["O", "2i", 0.2506, 0.6486, 0.65], ["F", "2i", 0.3774, 0.0716, 0.7692]], "relaxed_in": "r²SCAN", "starting_structure": "a calculated one from the Open Quantum Materials Database"}, "values": {"net_doping_per_cm3": [1e+18, 1e+19, 1e+20, 1e+21], "seebeck_coefficient_microvolt_per_K": {"300 K": [-714, -516, -321, -146], "600 K": [-795, -596, -398, -204], "900 K": [-821, -629, -431, -233]}, "seebeck_coefficient_with_scattering_by_density_of_states_microvolt_per_K": {"300 K": [-658, -460, -266, -115], "600 K": [-771, -573, -376, -194], "900 K": [-811, -617, -419, -224]}, "seebeck_coefficient_by_axis_microvolt_per_K": {"best conducting": {"300 K": [-723, -525, -330, -154], "600 K": [-800, -601, -403, -207], "900 K": [-822, -627, -429, -229]}, "second": {"300 K": [-664, -466, -268, -78], "600 K": [-745, -547, -350, -171], "900 K": [-828, -655, -460, -288]}, "third": {"300 K": [-689, -491, -294, -108], "600 K": [-785, -587, -390, -198], "900 K": [-794, -625, -426, -218]}}, "conductivity_over_relaxation_time_1e18_per_ohm_m_s": {"300 K": [0.0099, 0.099, 0.99, 9.4], "600 K": [0.0092, 0.092, 0.92, 9.0], "900 K": [0.0087, 0.087, 0.86, 8.5]}, "conductivity_over_relaxation_time_by_axis_1e18_per_ohm_m_s": {"best conducting": {"300 K": [0.025, 0.25, 2.5, 25], "600 K": [0.024, 0.24, 2.4, 24], "900 K": [0.023, 0.23, 2.3, 23]}, "second": {"300 K": [0.0039, 0.039, 0.38, 2.6], "600 K": [0.0023, 0.023, 0.22, 1.8], "900 K": [0.002, 0.02, 0.2, 1.9]}, "third": {"300 K": [0.0012, 0.012, 0.12, 0.99], "600 K": [0.00092, 0.0092, 0.091, 0.82], "900 K": [0.00088, 0.0086, 0.086, 0.78]}}, "undoped_seebeck_coefficient_microvolt_per_K": {"900 K": -397}, "undoped_seebeck_coefficient_with_scattering_by_density_of_states_microvolt_per_K": {"900 K": -598}, "undoped_seebeck_coefficient_by_axis_microvolt_per_K": {"best conducting": {"900 K": -614}, "second": {"900 K": 374}, "third": {"900 K": 268}}, "undoped_conductivity_over_relaxation_time_1e18_per_ohm_m_s": {"900 K": 0.001}, "undoped_conductivity_over_relaxation_time_by_axis_1e18_per_ohm_m_s": {"best conducting": {"900 K": 0.0023}, "second": {"900 K": 0.00048}, "third": {"900 K": 0.0002}}, "undoped_carriers_of_each_sign_per_cm3": {"900 K": 8e+16}, "fermi_level_above_the_conduction_band_bottom_eV": {"300 K": [-0.15, -0.09, -0.03, 0.05], "600 K": [-0.36, -0.24, -0.12, 0.02], "900 K": [-0.58, -0.4, -0.22, -0.03]}, "conductivity_mass_in_electron_masses": {"300 K": [2.8, 2.8, 2.9, 3.0], "600 K": [3.1, 3.1, 3.1, 3.1], "900 K": [3.3, 3.3, 3.3, 3.3]}, "seebeck_mass_in_electron_masses": {"300 K": [5.5, 5.5, 5.6, 5.8], "600 K": [5.2, 5.2, 5.1, 5.0], "900 K": [4.4, 4.4, 4.4, 4.2]}, "highest_power_factor_over_relaxation_time_1e10_W_per_m_K2_s": {"300 K": 20, "600 K": 37, "900 K": 46}, "doping_at_that_power_factor_per_cm3": {"300 K": 1e+21, "600 K": 1e+21, "900 K": 1e+21}, "seebeck_coefficient_at_that_power_factor_microvolt_per_K": {"300 K": -146, "600 K": -204, "900 K": -233}, "gap_of_these_bands_eV": 1.59}, "ground_state": {"method": "r²SCAN", "program": "dft", "energy_above_hull_meV_per_atom": 0, "magnetic_order": "none"}, "notes_on_the_results": {"notes": ["The bands have a gap of 1.59 eV, against a gap of 1.59 eV without spin–orbit coupling.", "Within 0.3 eV of their bottom, the conduction bands have minima at the zone-boundary point k = (0.5, 0, 0.5) (one valley), at the zone-boundary point k = (0, 0.5, 0.5) (one valley, 0.23 eV higher) and at a point near k = (0.18, 0.5, 0.35) (2 valleys, 0.25 eV higher). Here k is in the reciprocal axes of the conventional cell. Valleys with a barrier of under 15 meV between them count as one.", "The undoped values hang on the gap, and the coefficient above all on the assumption that electrons and holes have the same relaxation time. At 900 K they hold only for a perfect crystal, since a real one's defects can outnumber so few carriers. At 300 and 600 K the gap is too wide for the sums to give them.", "The values without an axis are for grains of all orientations side by side. In so low a symmetry the axes are the conductivity's principal ones, which are found anew at each doping and temperature. It can conduct under 5% as well along the third as it does at best, so the coefficient there is of little use.", "The highest power factor is sought among the dopings of 10¹⁷ to 10²¹ per cm³ that give the coefficient the carriers' own sign, and leave the Fermi level within 0.5 eV of the gap. At 300, 600 and 900 K it is still rising at one of those limits."]}, "run_times": {"this_property": ["r²SCAN+SOC single point with band energies, 2 runs (14 atoms, 72 k-points): 29 s (bands at 141 k-points) and 51 s (bands at 305 k-points) on 16 vCPUs (AMD EPYC).", "BoltzTraP2, band interpolation and Boltzmann transport (14 atoms, 10 bands, 406 irreducible k-points): 6 s on 4 vCPUs (AMD EPYC).", "BoltzTraP2, band interpolation and search for valleys (14 atoms, 10 bands, 406 irreducible k-points): 3 s on 4 vCPUs (AMD EPYC).", "Together these used 22 vCPU-minutes."]}}